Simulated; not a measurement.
{"formula": "Ca3AtCl5", "space_group": "Cmmm", "property": "relaxed structure and formation energy", "method": {"name": "r²SCAN+rVV10", "program": "our DFT code", "known_error": "On compounds with a large volume per atom in our tests, it missed measured formation enthalpies by 0.06 eV per atom and volumes by 1.7% on average."}, "notes": ["A learned potential took the relaxation's first steps, and DFT finished it. No distortion of lower symmetry was looked for, except any that an order of spins or orbitals brings, so the crystal may be unstable against one.", "The values with spin–orbit coupling rest on a further run, with no atom moved. All the others leave it out. In our tests on six compounds, our DFT code and VASP differed by 0.01 eV per atom on average in the coupling's effect on the formation energy.", "The hull is built from a list of measured and predicted phases of these elements, in the same method. Most of those were relaxed by a learned potential and then loosely by DFT, which in a few left the potential's cell as it was.", "A label such as Ca1 counts that element's sites, in the structure's order.", "Our list of phases has no other structure of this formula, so none was compared.", "Nearly all the compounds of At from which the hull is built are copies of like elements' compounds, so a missing competing phase is likelier than usual.", "Spin–orbit coupling, left out unless a result names it, is strong in At. In our r²SCAN tests it raised four astatides' formation energies by 0.2 eV per At atom, lowered KAtF₄'s by as much, and narrowed the astatides' gaps by up to 0.9 eV.", "Astatine has no stable isotope, so this crystal is radioactive.", "The gap of a halide in r²SCAN+rVV10 is typically 25 to 35% too narrow, by our tests.", "With spin–orbit coupling a gap in r²SCAN+rVV10 is usually too narrow, so it needn't be nearer the real one than the gap without."], "values": {"formation_energy_eV_per_atom": -2.554, "energy_above_hull_meV_per_atom": 50, "band_gap_eV": 4.05, "gap_is_direct": true, "least_direct_gap_eV": 4.05, "density_g_per_cm3": 3.08, "volume_Å3_per_atom": 30.37, "magnetic_order": "none", "formation_energy_with_spin_orbit_eV_per_atom": -2.528, "band_gap_with_spin_orbit_eV": 3.47, "least_direct_gap_with_spin_orbit_eV": 3.47, "dimensions_of_bonding": 3, "is_polar": false, "nearest_neighbours_Å": {"Ca–Cl": 2.69, "Ca–At": 3.08}, "neighbours": {"Ca1": "4 Cl at 2.75 Å and 2 At at 3.08 Å [CaCl₄At₂ octahedron, angles 79 to 101°]", "Ca2 and Ca3": "6 Cl at 2.69 to 2.81 Å [CaCl₆ octahedron, angles 77 to 101°]", "Ca4": "4 Cl (2 at 2.69 and 2 at 2.75 Å) and 2 At at 3.15 Å [CaCl₄At₂ octahedron, angles 83 to 105°]", "At": "3 Ca (1 at 3.08 and 2 at 3.15 Å)", "Cl1 and Cl2": "3 Ca at 2.69 to 2.79 Å", "Cl3": "3 Ca (1 at 2.80 and 2 at 2.81 Å)", "Cl4": "3 Ca (1 at 2.75 and 2 at 2.76 Å)"}, "lowest_mixture_of_other_formulas": [{"formula": "CaCl2", "space_group": "Pbca", "share_of_atoms": 0.833, "formation_energy_eV_per_atom": -2.808, "structure_is_by_analogy": true}, {"formula": "CaAt2", "space_group": "P-3m1", "share_of_atoms": 0.167, "formation_energy_eV_per_atom": -1.583, "structure_is_by_analogy": true}], "energy_above_that_mixture_meV_per_atom": 50}, "structure": {"cell": {"a": 8.872, "b": 28.938, "c": 4.259}, "sites": [["Ca", "2a", 0, 0, 0], ["Ca", "2c", 0.5, 0, 0.5], ["Ca", "4i", 0, 0.3398, 0], ["Ca", "4j", 0, 0.1865, 0.5], ["At", "4i", 0, 0.1064, 0], ["Cl", "4h", 0.1965, 0, 0.5], ["Cl", "4i", 0, 0.2434, 0], ["Cl", "4i", 0, 0.4365, 0], ["Cl", "8q", 0.1934, 0.3281, 0.5]], "relaxed_in": "r²SCAN+rVV10", "before_relaxation": {"source": "a guess, made by putting other elements into another crystal's structure, with its cell estimated from like compounds, by learned potentials and a fit to DFT's volumes", "space_group": "Cmmm", "cell": {"a": 8.941, "b": 29.254, "c": 4.282}, "sites": [["Ca", "2a", 0, 0, 0], ["Ca", "2c", 0.5, 0, 0.5], ["Ca", "4i", 0, 0.3402, 0], ["Ca", "4j", 0, 0.1879, 0.5], ["At", "4i", 0, 0.1074, 0], ["Cl", "4h", 0.1959, 0, 0.5], ["Cl", "4i", 0, 0.2443, 0], ["Cl", "4i", 0, 0.4368, 0], ["Cl", "8q", 0.1944, 0.3301, 0.5]]}}, "notes_on_the_results": {"notes": ["Through its 4 Cl, Ca1 shares edges with 2 Ca, and corners with 4 Ca (Ca–Cl–Ca 129°). Through their 6 Cl, Ca2 and Ca3 each share edges with 2 Ca, and corners with 8 Ca (Ca–Cl–Ca 128 to 131°). Through its 4 Cl, Ca4 shares corners with 8 Ca (Ca–Cl–Ca 105 to 129°). That count leaves out At.", "The formation energy is relative to fcc Ca, solid At₂ (a calculated form, as the solid has never been made) and Cl₂ molecules.", "The CaCl₂ in the mixture lies 10 meV per atom below a measured form, which is in space group Pnnm (COD 1011280).", "The relaxed crystal is itself among the listed phases, one built by analogy with a form of Ca₃ICl₅.", "No moments survive from a start with parallel spins.", "The band gap is direct, at Γ."]}, "run_times": {"relaxation_and_ground_state": ["The learned potential PET-MAD, first guess at the structure, which DFT may not use (18 atoms): 8 s on 4 vCPUs (AMD EPYC).", "Our DFT code, r²SCAN+rVV10 single point, 2 runs (18 atoms): 23 s (15 k-points) and 83 s (18 k-points, spin-polarised) on 4 vCPUs (Intel Xeon).", "Our DFT code, r²SCAN+rVV10 single point (18 atoms, 72 k-points): 20 s on 16 vCPUs (Intel Xeon).", "Our DFT code, r²SCAN+rVV10 relaxation (18 atoms, 18 k-points, 6 steps): 62 s on 16 vCPUs (Intel Xeon).", "Our DFT code, r²SCAN+rVV10 single point with band energies (18 atoms, 18 k-points, bands at 45 k-points): 20 s on 16 vCPUs (Intel Xeon).", "Our DFT code, r²SCAN+rVV10 single point with band energies (18 atoms, 18 k-points, bands at 4 k-points): 33 s on 4 vCPUs (Intel Xeon).", "Our DFT code, r²SCAN+rVV10+SOC single point with band energies, 2 runs (18 atoms, 15 k-points): 78 s (bands at 9 k-points) and 6.8 min (with a search for the band edges over many further k-points) on 16 vCPUs (Intel Xeon).", "Together these used 2.8 vCPU-hours."]}}